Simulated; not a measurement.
{"step": "BF* + H* → HF* + B*", "face": "Mo(110)", "about": "Part of a network of reactions for the thermal atomic layer deposition of Mo on itself. The slab was cut from the crystal at rev-vdW-DF2's lattice (a = 3.149 Å), and is 6.7 Å thick, with its lowest 50% of atoms held. In rev-vdW-DF2's tests of this slab with Cl, CO and an adatom, a finer k-mesh than the energies' moved an energy of adsorption by up to 0.03 eV (1.5%), a wider cell (where the site was the same) by 0.02 eV (0.8%), and more held layers by 0.02 eV (0.9%), where the percentages are of those energies' mean size. ", "method": "Plane-wave PAW DFT in our DFT code. rev-vdW-DF2 made the structures and vibrations, from starts that learned potentials proposed, and r²SCAN+rVV10, optB88-vdW and RPBE are single points on those structures. optB88-vdW is close kin to rev-vdW-DF2, so their agreement shows little, and RPBE has no dispersion, so it binds large fragments too weakly. A star marks what is adsorbed. Each fragment is alone in its cell on a clean face, where a film that grows is crowded and rough. Energies are electronic, with no zero-point energy unless they say so. The slab is Mo64, with its lowest 32 atoms held, in a cell of 1.12 nm² by 22.5 Å, with a dipole correction. Its k-mesh is 2×2 shifted for structures and 3×3 for energies, which are extrapolated from a Gaussian smearing of 0.2 eV. Each energy had a search for lower electronic states. rev-vdW-DF2's also tested for a magnet, and the other methods have spin only where it found one. Wavenumbers are with the slab held still, so by the reduced mass the stretch of a bond to one of its atoms is too low, by up to about half where that atom is much the lighter. Reactants and products are each at their lowest found, and apart, from runs that aren't among those timed here. Atoms count as bonded within 1.22 times the sum of their covalent radii plus 0.1 Å, and hollows of different stacking aren't told apart.", "search": "The learned potential PET-MAD began 18 scans and 40 guesses with the bonds half made, and refined the lowest, which it also tried at 24 other places. Another learned potential climbed from 32 copies of the lowest tops. DFT tried 1 of the lowest paths, and a lower one may exist. Moves between sites and conformers are taken to be faster than the step. One calculator jumped between all these structures, which is the likely cause of any warning on its trajectory's energy.", "known_errors": ["Against 15 barriers of small molecules on Ru, Rh, Ir and NiAl, derived from measurements (three are those of functionals that match molecular beams, one of them RPBE), the mean absolute error was 0.41 eV (46% of the mean size) in rev-vdW-DF2, 0.50 (55%) in r²SCAN+rVV10, 0.35 (39%) in optB88-vdW and 0.16 (18%) in RPBE. On average rev-vdW-DF2 put the 7 from the gas 0.56 eV (77%) too low, the 5 splittings on the surface 0.29 eV (31%) too low and the 3 recombinations 0.28 eV (22%) too high. In rev-vdW-DF2, 29 differences between them of over 0.2 eV (0.87 on average) were 58% off, and 86% had the right sign. So rev-vdW-DF2 missed our pass mark (0.2 eV and 25%, with differences under 50% off and 85% right in sign). RPBE met it. Trends between faces are barely tested. No measured case had a halogen, a precursor or a large ligand, or was on Mo or a silicide.", "A random 162 steps were searched again on PET-MAD alone, about three times as hard and from another seed. In rev-vdW-DF2 its top was over 0.1 eV lower (about 14% of a typical barrier) in 24, and that much higher in 11. Only 10 of the lower ones were converged saddles that lead to the products, and those were at most 0.5 eV lower.", "As a test of the program alone, VASP made r²SCAN+rVV10 single points on the same structures for 1099 steps of smaller fragments without spin. Its barriers differed from our DFT code's by a mean 0.004 eV (0.6% of their mean size), and by at most 0.03."], "outcome": "On the lowest proposed path DFT couldn't converge this step's saddle, so the barrier is only an estimate, which may be too high or too low. The top is no stationary point: DFT relaxed it with its reacting coordinates held where PET-MAD's path was highest, and with springs on any other bond within the adsorbate that was about to part. ", "reaction_energy_eV": {"rev-vdW-DF2": 2.05, "r²SCAN+rVV10": 2.07, "optB88-vdW": 2.08, "RPBE": 2.01, "range": "0.07 eV, 3% of their mean size (0.03 eV without RPBE)", "signs": "agree"}, "in_rev-vdW-DF2": {"apart": {"BF*": "B to 4 Mo", "H*": "H to 3 Mo", "B*": "B to 4 Mo", "HF*": "F to 1 Mo"}, "at_the_top": {"bonds_to_the_slab_Å": {"B1–Mo(s)": [2.12, 2.14, 2.45, 2.52]}, "own_bonds_Å": {"B1–F2": 1.75, "F2–H3": 1.05}, "bader_charge_e": -0.57, "bader_charges_e": {"B1": -0.35, "F2": -0.74, "H3": 0.53}, "work_function_eV": {"clean": 4.84, "with_it": 4.94}, "d_band_centre_of_the_bonded_atoms_when_clean_eV": -0.21, "largest_move_of_a_slab_atom_Å": 0.12, "wavenumbers_cm-1": "382i 81 113 262 336 462 537 552 2035", "structure_Å": "B1 0.00 0.00 1.31; F2 0.11 -0.66 2.93; H3 0.08 -1.47 2.26; Mo(s) -1.74 1.22 0.09; Mo(s) -0.94 -1.39 -0.02; Mo(s) 0.99 1.35 0.01; Mo(s) 1.78 -1.27 0.07"}}, "run_times": ["a search for a fragment's poses with the learned potential PET-MAD (66 atoms): 125 s on 16 vCPUs (Intel Xeon).", "a search for a step's saddles with the learned potential PET-MAD (67 atoms): 892 s on 16 vCPUs (AMD EPYC).", "rev-vdW-DF2 search for a saddle and its ends in our DFT code, with the learned potential PET-MAD choosing the steps (67 atoms): 2,027 s on 16 vCPUs (AMD EPYC).", "rev-vdW-DF2 relaxation of a slab in our DFT code (64 atoms): 29 s on 16 vCPUs (AMD EPYC).", "rev-vdW-DF2 single point on a slab in our DFT code, with a search for lower electronic states, 3 runs (64 to 67 atoms): 19 to 247 s each on 16 vCPUs (AMD EPYC).", "r²SCAN+rVV10 single point on a slab in our DFT code, with a search for lower electronic states, 2 runs (64 to 67 atoms): 122 to 123 s each on 16 vCPUs (AMD EPYC).", "optB88-vdW single point on a slab in our DFT code, with a search for lower electronic states, 2 runs (64 to 67 atoms): 37 to 56 s each on 16 vCPUs (AMD EPYC).", "RPBE single point on a slab in our DFT code, with a search for lower electronic states, 2 runs (64 to 67 atoms): 32 to 38 s each on 16 vCPUs (AMD EPYC).", "searches for saddles and their ends with a learned potential, and not DFT (67 atoms): 29 s on one shared H100.", "rev-vdW-DF2 force constants of an adsorbate by finite differences in our DFT code (67 atoms): 189 s on 16 vCPUs (AMD EPYC)."]}